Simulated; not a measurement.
{"material": "amorphous Si₇₅Y₂₅ oxide", "family": "silicate glasses and oxynitrides", "design": {"base": "Si", "second": "Y", "second_percent": 25, "third": null, "third_percent": 0, "fourth": null, "fourth_percent": 0, "nitrogen": 0}, "nominal_atomic_percent": {"O": 65.22, "Si": 26.09, "Y": 8.7}, "method": "One cell of this glass, which learned potentials quenched from the melt and DFT then relaxed. One cell's values scatter about the glass's. Springs kept the hot anions from pairing. So fast a quench leaves more disorder than a real glass has, and the composition may really crystallise or unmix. VASP then calculated the cells in r²SCAN+rVV10 at one k-point, without spin. A cell counts as relaxed if no force is over 0.15 eV/Å. A learned potential proposes how the ions follow a strain or a field, and directions in which it slides are pinned. That can leave one cell's modulus a fifth too high. The moduli are Voigt's averages, an upper bound. Neighbours are counted within 1.32 times the cation's usual distance to its three nearest anions, and their means are over the cations. The mean bond length averages each kind of bond's median. The formation energy is from the elements' crystals and molecules, whose runs had their own cutoff and k-meshes, with no correction. The electrons' responses are plain r²SCAN's. The spectrum is of independent electrons on a finer mesh, with the empty bands raised by HSE06's shift. Tauc's line is fitted where α is 30,000 to 200,000 per cm, and no gap is given where it ends well below the cells' lowest transitions. The index is at 633 nm, from ε∞ in a finite field, with that spectrum's dispersion.", "check_against_measurements": {"summary": "Against measurements on dense films and bulk glasses of oxides and oxynitrides, this method's mean error, and its root-mean-square error in a change, were: density 1% low and 5% (45 cases); Young's modulus 18% low and 21% (29 cases); index 1% high and 3% (34 cases); dielectric constant κ 3% low and 37% (76 cases); Tauc gap 13% low and 23% (31 cases, and 1 with no value). Over amorphous materials of all sorts, they were 1% high and 2% for 50 bond lengths, and 1% high and 13% for 53 coordination numbers. No formation energy or thermal conductivity was compared.", "properties": {"density": {"bar": "met", "least_change_taken_as_resolved": "12%"}, "Young's modulus": {"bar": "missed, with an error in a change of 21% (23% among films), against a bar of 11% and 64% for predicting no change", "least_change_taken_as_resolved": "26%"}, "refractive index": {"bar": "missed, with an error in a change of 4.1% among films, against a bar of 3.5% and 19% for predicting no change", "least_change_taken_as_resolved": "7%"}, "dielectric constant κ": {"bar": "missed, with an error in a change of 37% (45% among films), against a bar of 15% and 90% for predicting no change", "least_change_taken_as_resolved": "57%"}, "Tauc gap": {"bar": "missed, with an error in a change of 23%, against a bar of 9% and 39% for predicting no change", "least_change_taken_as_resolved": "26%"}, "mean bond length": {"bar": "missed, with an error in a change of 2.7% among films, against a bar of 2% and 22% for predicting no change", "least_change_taken_as_resolved": "4%"}, "mean coordination number": {"bar": "missed, with an error in a change of 13% (15% among films), against a bar of 10% and 69% for predicting no change", "least_change_taken_as_resolved": "17%"}}}, "atoms_in_the_cell": {"O": 64, "Si": 26, "Y": 8}, "density_g_per_cm3": 2.979, "youngs_modulus_gpa": 68.185, "mean_coordination": 4.618, "mean_bond_length_angstrom": 1.867, "formation_energy_ev_per_atom": -3.177, "static_dielectric_constant": 6.934, "refractive_index": 1.597, "tauc_gap_ev": 6.717, "bulk_modulus_gpa": 52.552, "shear_modulus_gpa": 26.557, "electronic_dielectric_constant": 2.512, "hse06_gap_between_levels_at_gamma_ev": 6.211, "failures": [], "structure_from_the_learned_potential": {"cubic_cell_side_angstrom": 11.231, "positions_angstrom": {"O": [[4.771, 5.326, 11.09], [7.453, 5.172, 6.812], [2.014, 1.003, 7.535], [6.483, 9.791, 4.94], [4.934, 10.999, 3.207], [0.883, 7.858, 5.684], [9.22, 8.885, 9.376], [6.784, 11.162, 10.207], [6.874, 1.119, 4.231], [7.959, 3.076, 5.494], [5.53, 4.186, 5.152], [2.617, 1.574, 0.477], [6.467, 9.087, 0.543], [5.382, 3.191, 1.365], [9.41, 11.086, 10.987], [8.763, 4.164, 8.793], [1.268, 3.557, 7.281], [3.69, 8.536, 2.871], [9.304, 1.918, 3.565], [7.475, 5.456, 4.211], [0.406, 8.015, 9.835], [9.14, 6.761, 7.961], [1.781, 8.658, 1.028], [3.634, 2.8, 3.976], [6.809, 7.643, 9.034], [9.413, 4.101, 0.104], [1.779, 9.482, 7.651], [8.785, 6.491, 10.484], [0.551, 2.56, 10.43], [5.029, 7.493, 5.302], [10.065, 7.268, 4.128], [10.436, 6.276, 1.256], [2.499, 6.454, 10.383], [4.861, 9.298, 9.766], [8.464, 2.016, 10.401], [8.908, 8.535, 1.47], [5.61, 9.259, 7.281], [0.361, 11.008, 1.421], [3.69, 2.922, 6.678], [6.675, 5.48, 1.681], [0.26, 9.44, 3.616], [10.175, 4.749, 6.711], [2.467, 10.853, 2.973], [10.911, 10.843, 7.435], [3.27, 6.355, 1.66], [11.215, 3.126, 4.996], [3.866, 9.759, 5.207], [7.447, 10.462, 2.55], [4.258, 7.207, 8.127], [6.845, 4.072, 10.575], [4.569, 10.99, 0.48], [2.898, 2.803, 9.26], [0.046, 5.447, 10.059], [0.378, 0.775, 3.965], [3.224, 5.191, 5.256], [0.103, 2.788, 2.268], [1.422, 7.171, 3.252], [1.104, 10.94, 9.727], [8.608, 0.404, 8.395], [1.273, 6.552, 7.982], [2.483, 4.108, 0.34], [10.315, 2.178, 7.336], [6.87, 7.869, 2.866], [8.936, 0.595, 5.822]], "Si": [[5.675, 10.177, 10.879], [2.486, 2.558, 7.703], [2.104, 2.768, 10.706], [10.93, 2.234, 3.684], [5.95, 4.503, 0.628], [0.782, 10.804, 2.985], [7.414, 8.988, 1.836], [1.117, 6.584, 9.581], [8.284, 1.674, 4.794], [5.292, 9.018, 5.732], [1.264, 10.912, 8.112], [6.486, 10.87, 3.762], [7.105, 4.455, 5.406], [10.059, 5.619, 11.108], [3.237, 5.525, 0.221], [8.306, 3.616, 10.218], [5.348, 8.261, 8.568], [9.697, 0.699, 7.255], [3.914, 3.731, 5.255], [8.399, 7.521, 9.268], [0.286, 7.889, 4.19], [11.064, 3.403, 6.58], [2.435, 7.693, 2.123], [3.692, 9.984, 3.616], [8.293, 0.418, 9.974], [8.88, 5.189, 7.556]], "Y": [[4.081, 1.8, 2.137], [2.433, 10.598, 0.119], [8.759, 6.506, 2.658], [10.477, 1.789, 0.574], [2.877, 6.942, 6.489], [5.483, 6.278, 3.481], [11.117, 8.35, 7.626], [10.486, 9.171, 0.083]]}}, "structure_relaxed_by_dft": {"cubic_cell_side_angstrom": 11.118, "positions_angstrom": {"O": [[4.9, 5.176, 11.046], [7.241, 4.966, 6.912], [1.903, 1.164, 7.42], [6.391, 9.791, 4.895], [4.73, 10.931, 3.219], [0.914, 7.87, 5.658], [9.338, 8.726, 9.214], [6.677, 0.066, 10.158], [6.692, 1.233, 4.146], [7.942, 3.113, 5.386], [5.5, 4.053, 4.96], [2.307, 1.389, 0.142], [6.294, 9.039, 0.527], [5.288, 2.944, 1.368], [9.25, 10.792, 10.928], [8.803, 4.146, 8.808], [1.214, 3.676, 7.063], [3.752, 8.359, 3.044], [9.136, 1.958, 3.387], [7.375, 5.6, 4.371], [0.785, 8.158, 9.902], [8.96, 6.684, 7.835], [2.106, 8.514, 1.009], [3.457, 2.769, 3.806], [6.743, 7.736, 9.044], [9.403, 4.225, 0.25], [1.853, 9.636, 7.953], [8.643, 6.505, 10.42], [0.538, 2.929, 10.135], [5.058, 7.433, 5.397], [10.043, 6.842, 4.149], [10.405, 6.545, 1.179], [2.588, 6.215, 10.361], [4.688, 9.338, 9.685], [8.712, 1.956, 10.324], [8.689, 8.428, 1.568], [5.631, 9.288, 7.283], [0.37, 10.608, 1.369], [3.637, 2.986, 6.49], [6.682, 5.184, 1.855], [0.006, 9.132, 3.488], [9.965, 4.7, 6.541], [2.278, 10.579, 3.175], [10.776, 10.744, 7.197], [3.397, 6.178, 1.756], [11.079, 3.033, 4.81], [3.8, 9.646, 5.309], [7.231, 10.416, 2.494], [4.19, 7.236, 8.096], [6.915, 3.792, 10.611], [4.345, 10.938, 0.461], [2.938, 2.968, 9.049], [0.022, 5.648, 9.902], [0.117, 0.567, 3.917], [3.33, 5.244, 4.99], [0.265, 2.447, 2.101], [1.492, 7.05, 3.254], [0.711, 0.05, 9.628], [8.518, 0.37, 8.315], [1.391, 6.633, 7.96], [2.674, 3.878, 0.456], [10.202, 2.157, 7.195], [6.645, 7.771, 2.846], [8.74, 0.613, 5.684]], "Si": [[5.55, 10.207, 10.819], [2.435, 2.701, 7.524], [2.084, 2.804, 10.446], [10.779, 2.087, 3.515], [5.988, 4.246, 0.741], [0.644, 10.501, 2.967], [7.196, 8.911, 1.856], [1.268, 6.633, 9.566], [8.148, 1.72, 4.636], [5.282, 8.983, 5.752], [1.091, 11.043, 8.051], [6.3, 10.87, 3.709], [7.013, 4.435, 5.397], [9.983, 5.711, 11.015], [3.374, 5.34, 0.32], [8.426, 3.549, 10.244], [5.285, 8.283, 8.529], [9.519, 0.703, 7.098], [3.867, 3.7, 5.03], [8.328, 7.481, 9.151], [0.273, 7.662, 4.172], [10.896, 3.388, 6.38], [2.572, 7.552, 2.176], [3.594, 9.849, 3.711], [8.246, 0.408, 9.922], [8.74, 5.094, 7.513]], "Y": [[3.703, 1.741, 1.917], [2.45, 10.06, 10.602], [8.588, 6.397, 2.662], [10.855, 1.389, 0.243], [2.921, 6.891, 6.37], [5.326, 6.183, 3.553], [11.095, 8.358, 7.656], [10.335, 8.903, 0.271]]}}, "run_times": ["melt and quench on the learned potential PET-MAD-S 1.6 (with VASP's single points, to correct its pressure), 6 runs (98 to 103 atoms): 5,179 to 6,563 s each on 4 vCPUs (AMD EPYC).", "r²SCAN+rVV10 relaxation in VASP, 6 runs (98 to 103 atoms): 454 to 1,474 s each on 16 vCPUs (AMD EPYC, Intel Xeon).", "r²SCAN response to a field in VASP, 4 runs (98 to 103 atoms): 1,644 to 3,008 s each on 16 vCPUs (AMD EPYC, Intel Xeon).", "r²SCAN+rVV10 force constants in VASP, 4 runs (98 to 103 atoms): 457 to 1,155 s each on 16 vCPUs (AMD EPYC, Intel Xeon).", "r²SCAN+rVV10 elastic constants in VASP, 6 runs (98 to 103 atoms): 714 to 1,107 s each on 16 vCPUs (AMD EPYC, Intel Xeon).", "HSE06 levels in VASP, 4 runs (98 to 103 atoms): 197 to 326 s each on 16 vCPUs (AMD EPYC).", "r²SCAN optical spectrum in VASP, 4 runs (98 to 103 atoms): 409 to 1,090 s each on 16 vCPUs (AMD EPYC, Intel Xeon).", "r²SCAN response to a field in VASP (again, by damped steps, as the Born charges had missed their sum rule) (98 atoms): 3,013 s on 16 vCPUs (AMD EPYC)."]}